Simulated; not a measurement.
{"material": "amorphous SiO₂/largely crystalline HfO₂ with an oxide layer of 50% Pb and 50% Ti", "family": "dipole layers between amorphous silica and largely crystalline hafnia", "design": {"dopant": "Ti", "codopant": "Pb", "share": 50}, "added_cations_1e14_per_cm2": {"Pb": 3.63, "Ti": 3.63}, "method": "Learned potentials made this structure. NEP89 quenched the two films, and PET-MAD relaxed them, and then, with every mass set to 25 u, melted the middle of the stack at 5000 K, held it at 3200 K for 4.5 ps, cooled it to 1400 K in 9 ps and then to 100 K, and relaxed it. r²SCAN at 500 eV (PAW, Γ point, dipole correction) then relaxed it for up to 12 steps, towards 0.12 eV/Å. Atoms tagged 0 stayed where the potentials put them, and those tagged 2 moved as one body. The undoped stacks' and crystalline oxides' values were calculated beforehand in the DFT code, with the same PAW files. A threshold shift is the vacuum step of a blank, which is the same stack with a layer of HfO₂, less this stack's.", "check_against_measurements": "This method missed its check: for six elements, differences between mean shifts were 0.32 V off, where 0.25 was allowed and predicting no change gives 0.44. That supports a large change's direction, and not its size. The other quantities are unchecked. No measured shift was compared for Pb. Measured with Ti alone, in other stacks: about +0.25 V for 1 nm of its oxide (Maeng et al., Applied Physics Letters 96, 082905, 2010).", "limits": "There is no silicon channel, gate metal or fixed charge, and the layer was put at the interface by hand. The potentials have no explicit long-range electrostatics. PET-MAD's energies favour large dipoles more than r²SCAN's do, so it probably exaggerates differences between layers. The slab's free faces can set its gap. The melt's height is fixed by an assumed volume for each oxide, which the added thickness mostly repeats.", "note": "This is one small glass. Its step scatters from glass to glass by 0.6 to 1.2 V, depending on the layer, so only the mean of many is a prediction. A state's shares are as the DFT code divides it among the atoms, and another division would give other shares.", "zero_of_the_shifts": "The blank only adds HfO₂ to HfO₂, which should shift nothing, yet its vacuum step lies 0.26 ± 0.05 V from that of the stack with no layer, for an unknown cause. So the zero of these shifts is unsure by about that much, and those from the blank were mostly more negative than the measured ones.", "threshold_shift_of_all_cells_V": {"mean": -0.456, "standard_error": 0.061, "cells": 127, "mean_from_the_stack_with_no_layer": -0.196}, "r2SCAN": {"vacuum_step_hafnia_less_silica_eV": -1.219, "slab_gap_eV": 3.177, "highest_filled_state_shares": {"Si": 0.03, "O": 0.7, "Hf": 0.02, "Ti": 0.0, "Pb": 0.25}, "lowest_empty_state_shares": {"Si": 0.01, "O": 0.19, "Hf": 0.01, "Ti": 0.78, "Pb": 0.01}, "threshold_shift_V": -0.646, "largest_force_left_eV_per_angstrom": 0.117, "dopants": {"Pb": {"effective_coordination_number": 3.85, "oxygen_bond_angstrom": 2.381, "share_of_its_oxygens_on_Si": 0.44, "share_of_its_oxygens_on_Hf": 0.5}, "Ti": {"effective_coordination_number": 4.61, "oxygen_bond_angstrom": 1.888, "share_of_its_oxygens_on_Si": 0.32, "share_of_its_oxygens_on_Hf": 0.68}}, "Si_O_Si_bridges": 42, "oxygens_on_one_Si": 12, "O_O_bonds": 0}, "structure_from_the_learned_potentials": {"cell_angstrom": [10.5, 10.5, 29.0], "elements": "Si O O O O Si O Si O O O O O O O O Si O O O O Si Si O Si Si Si Si O O O O O O O O O Si O O O Si Si O O O Si O Si Si Si Si O O Si O O O O O O O Si Si O O Si Si O Si O O O O O O O Hf O O O O O O Hf Hf Hf Hf Hf Hf Hf O O Hf Hf Hf Hf Hf Hf Hf Hf Hf Hf O O O O O Hf O O O Hf O O Hf O O O O O O O O O O O O O Hf O O Hf O O O O O Hf O O O O O Ti O O Ti O O O O O Pb Pb O O O O Ti Pb Pb O Ti", "tags": "00000110011001011111111110001000100000011011111001110100100101001111111022111212111212111222212111111221221221112122111222122212221122221112211211111111111111111111", "positions_angstrom": [[9.438, 1.567, 7.232], [3.667, 6.087, 7.392], [10.252, 8.343, 5.612], [7.912, 2.169, 7.385], [0.241, 3.894, 8.513], [2.397, 8.803, 12.838], [7.314, 7.026, 14.295], [0.986, 3.529, 7.14], [6.335, 0.138, 7.146], [6.632, 5.463, 11.21], [5.933, 0.156, 11.298], [3.45, 8.221, 8.915], [4.907, 9.695, 5.255], [1.81, 2.334, 10.149], [9.073, 8.654, 8.111], [5.619, 0.534, 20.172], [0.329, 6.915, 11.623], [5.791, 1.328, 16.604], [0.463, 5.518, 10.78], [2.104, 1.679, 12.652], [5.476, 7.918, 11.381], [6.312, 6.871, 10.501], [6.477, 8.362, 14.764], [9.933, 6.68, 12.991], [10.024, 4.898, 9.585], [6.342, 1.71, 7.502], [2.511, 9.424, 8.325], [1.383, 8.343, 5.815], [1.151, 9.802, 13.117], [2.467, 2.821, 7.262], [5.47, 8.047, 7.195], [5.261, 2.635, 6.686], [6.794, 2.761, 11.431], [9.355, 0.16, 6.451], [1.267, 4.969, 6.466], [10.402, 2.577, 6.376], [9.43, 6.233, 8.852], [3.481, 10.419, 5.666], [10.253, 1.352, 8.626], [1.757, 10.294, 9.434], [5.407, 6.421, 9.252], [2.72, 5.62, 6.145], [2.756, 2.645, 11.463], [8.789, 4.114, 10.327], [5.974, 1.787, 9.105], [1.787, 8.098, 16.595], [4.633, 4.799, 16.88], [7.583, 8.795, 5.866], [6.082, 9.27, 6.331], [5.745, 1.695, 10.707], [5.221, 9.376, 12.04], [9.081, 7.697, 9.395], [2.229, 6.995, 5.381], [0.055, 0.77, 11.216], [9.071, 9.065, 6.522], [2.196, 9.582, 5.096], [10.214, 1.379, 13.838], [1.453, 8.596, 7.421], [3.56, 4.339, 5.478], [7.611, 7.695, 10.045], [3.37, 10.364, 7.307], [10.123, 8.006, 10.612], [4.518, 7.212, 8.204], [3.714, 2.834, 6.165], [5.786, 9.209, 13.545], [8.188, 4.517, 12.946], [0.7, 0.831, 12.725], [7.604, 4.187, 11.448], [2.843, 4.117, 11.995], [0.824, 1.082, 9.818], [4.244, 2.079, 11.108], [3.457, 1.497, 5.236], [0.326, 9.739, 21.877], [3.83, 1.965, 22.085], [9.414, 4.472, 15.263], [1.79, 7.504, 12.03], [9.015, 9.303, 17.966], [7.329, 0.493, 23.466], [5.583, 8.478, 20.207], [7.325, 9.739, 21.879], [5.408, 3.298, 20.305], [3.826, 8.51, 18.127], [2.145, 3.225, 19.972], [5.577, 6.9, 23.897], [7.43, 4.974, 19.723], [3.828, 0.491, 23.465], [9.035, 2.048, 18.682], [7.352, 9.758, 19.759], [2.148, 7.244, 18.427], [2.077, 8.33, 22.362], [9.078, 3.083, 22.381], [9.076, 4.457, 23.851], [2.078, 1.643, 23.901], [0.782, 4.423, 16.143], [5.577, 8.33, 22.361], [0.075, 9.64, 19.746], [2.012, 2.059, 18.214], [5.591, 2.006, 18.732], [5.599, 7.31, 18.008], [3.882, 4.707, 19.809], [4.047, 9.784, 19.779], [7.326, 5.749, 23.476], [3.826, 5.75, 23.476], [7.316, 0.938, 18.572], [9.076, 6.898, 23.897], [5.576, 9.704, 23.828], [7.429, 6.917, 18.682], [2.075, 4.457, 23.85], [5.578, 3.082, 22.382], [2.195, 5.87, 20.032], [6.388, 9.282, 17.923], [1.987, 2.74, 16.33], [0.327, 5.749, 23.475], [1.699, 5.283, 14.77], [3.825, 4.49, 21.896], [0.328, 0.493, 23.465], [8.927, 8.501, 20.336], [9.125, 0.58, 20.082], [0.318, 7.832, 18.815], [0.326, 4.491, 21.895], [5.577, 4.458, 23.85], [7.328, 4.491, 21.895], [4.288, 3.582, 18.002], [0.327, 1.968, 22.086], [9.08, 9.702, 23.83], [2.076, 6.899, 23.895], [0.738, 0.62, 18.505], [3.827, 7.213, 22.08], [0.326, 7.212, 22.078], [9.077, 8.328, 22.362], [7.35, 3.408, 18.497], [9.199, 3.395, 20.278], [2.079, 3.082, 22.382], [9.078, 1.642, 23.903], [7.327, 7.212, 22.079], [7.329, 1.967, 22.087], [5.494, 5.843, 19.704], [3.669, 1.012, 18.689], [0.441, 4.649, 19.662], [5.58, 1.642, 23.904], [2.078, 9.704, 23.83], [4.288, 4.241, 15.44], [9.312, 5.75, 19.369], [3.822, 9.738, 21.877], [7.17, 0.176, 16.796], [5.282, 8.019, 15.863], [3.6, 9.563, 12.036], [9.134, 7.37, 18.097], [2.147, 8.871, 20.128], [1.071, 5.523, 17.785], [0.156, 3.23, 18.131], [3.116, 10.49, 15.981], [3.022, 8.262, 14.208], [3.79, 1.948, 14.964], [3.502, 5.57, 13.551], [3.734, 5.965, 17.713], [9.358, 7.063, 16.341], [8.733, 1.325, 16.62], [7.514, 9.472, 15.377], [3.362, 8.8, 15.979], [10.183, 9.226, 15.856], [8.396, 2.358, 14.546], [6.039, 5.555, 16.978], [8.765, 5.864, 14.144]]}, "structure_after_r2SCAN": {"cell_angstrom": [10.5, 10.5, 29.0], "elements": "Si O O O O Si O Si O O O O O O O O Si O O O O Si Si O Si Si Si Si O O O O O O O O O Si O O O Si Si O O O Si O Si Si Si Si O O Si O O O O O O O Si Si O O Si Si O Si O O O O O O O Hf O O O O O O Hf Hf Hf Hf Hf Hf Hf O O Hf Hf Hf Hf Hf Hf Hf Hf Hf Hf O O O O O Hf O O O Hf O O Hf O O O O O O O O O O O O O Hf O O Hf O O O O O Hf O O O O O Ti O O Ti O O O O O Pb Pb O O O O Ti Pb Pb O Ti", "tags": "00000110011001011111111110001000100000011011111001110100100101001111111022111212111212111222212111111221221221112122111222122212221122221112211211111111111111111111", "positions_angstrom": [[9.438, 1.567, 7.232], [3.667, 6.087, 7.392], [10.252, 8.343, 5.612], [7.912, 2.169, 7.385], [0.241, 3.894, 8.513], [2.478, 8.869, 12.669], [7.337, 6.732, 13.923], [0.986, 3.529, 7.14], [6.335, 0.138, 7.146], [6.683, 5.382, 11.161], [6.034, 0.071, 11.144], [3.45, 8.221, 8.915], [4.907, 9.695, 5.255], [1.922, 2.303, 10.013], [9.073, 8.654, 8.111], [5.942, -0.022, 19.776], [0.357, 6.925, 11.582], [6.014, 0.836, 16.246], [0.491, 5.528, 10.746], [2.185, 1.872, 12.568], [5.423, 7.815, 11.262], [6.333, 6.775, 10.441], [6.577, 8.077, 14.418], [10.024, 6.656, 12.963], [10.036, 4.902, 9.572], [6.342, 1.71, 7.502], [2.511, 9.424, 8.325], [1.383, 8.343, 5.815], [1.31, 9.943, 13.01], [2.467, 2.821, 7.262], [5.47, 8.047, 7.195], [5.261, 2.635, 6.686], [6.869, 2.677, 11.386], [9.355, 0.16, 6.451], [1.267, 4.969, 6.466], [10.402, 2.577, 6.376], [9.43, 6.233, 8.852], [3.481, 10.419, 5.666], [10.253, 1.352, 8.626], [1.738, 10.265, 9.442], [5.441, 6.353, 9.175], [2.72, 5.62, 6.145], [2.871, 2.692, 11.29], [8.821, 4.07, 10.263], [5.958, 1.802, 9.074], [2.002, 7.762, 16.291], [4.89, 4.321, 16.392], [7.583, 8.795, 5.866], [6.082, 9.27, 6.331], [5.815, 1.639, 10.665], [5.281, 9.309, 11.865], [9.076, 7.693, 9.39], [2.229, 6.995, 5.381], [0.106, 0.903, 11.204], [9.071, 9.065, 6.522], [2.196, 9.582, 5.096], [10.387, 1.533, 13.829], [1.453, 8.596, 7.421], [3.56, 4.339, 5.478], [7.605, 7.665, 10.032], [3.37, 10.364, 7.307], [10.111, 8.017, 10.604], [4.518, 7.212, 8.204], [3.714, 2.834, 6.165], [5.892, 9.116, 13.35], [8.322, 4.336, 12.874], [0.812, 0.975, 12.677], [7.671, 4.113, 11.414], [3.033, 4.222, 11.594], [0.856, 1.099, 9.78], [4.326, 1.988, 11.128], [3.457, 1.497, 5.236], [0.616, 9.14, 21.436], [4.121, 1.366, 21.644], [9.51, 4.139, 15.12], [1.815, 7.57, 11.932], [9.3, 8.726, 17.573], [7.619, -0.106, 23.024], [5.862, 7.916, 19.768], [7.615, 9.14, 21.437], [5.728, 2.782, 19.872], [4.082, 8.022, 17.741], [2.439, 2.663, 19.418], [5.867, 6.301, 23.455], [7.678, 4.394, 19.27], [4.119, -0.108, 23.023], [9.4, 1.416, 18.275], [7.636, 9.203, 19.345], [2.404, 6.698, 18.018], [2.368, 7.731, 21.92], [9.368, 2.484, 21.94], [9.366, 3.858, 23.409], [2.369, 1.044, 23.46], [0.962, 3.911, 15.696], [5.868, 7.731, 21.92], [0.349, 9.051, 19.32], [2.298, 1.37, 17.595], [5.882, 1.482, 18.335], [5.848, 6.81, 17.565], [4.135, 4.119, 19.356], [4.34, 9.274, 19.394], [7.617, 5.151, 23.034], [4.117, 5.151, 23.034], [7.613, 0.419, 18.195], [9.367, 6.3, 23.455], [5.866, 9.105, 23.387], [7.695, 6.376, 18.208], [2.366, 3.858, 23.409], [5.869, 2.483, 21.941], [2.473, 5.305, 19.586], [6.666, 8.771, 17.517], [2.295, 2.343, 15.836], [0.617, 5.15, 23.033], [1.789, 4.937, 14.37], [4.116, 3.891, 21.455], [0.618, -0.106, 23.023], [9.202, 7.9, 19.894], [9.403, -0.028, 19.704], [0.562, 7.219, 18.434], [0.617, 3.892, 21.454], [5.867, 3.859, 23.408], [7.618, 3.893, 21.454], [4.642, 3.086, 17.508], [0.618, 1.369, 21.644], [9.37, 9.103, 23.388], [2.366, 6.3, 23.453], [0.874, 0.088, 18.049], [4.118, 6.614, 21.638], [0.617, 6.614, 21.636], [9.368, 7.73, 21.92], [7.646, 2.876, 18.031], [9.527, 2.78, 19.826], [2.37, 2.483, 21.94], [9.369, 1.043, 23.462], [7.617, 6.614, 21.637], [7.62, 1.369, 21.646], [5.747, 5.281, 19.193], [3.946, 0.558, 18.461], [0.732, 4.043, 19.181], [5.871, 1.043, 23.462], [2.369, 9.106, 23.388], [4.515, 3.8, 14.93], [9.562, 5.146, 18.907], [4.113, 9.139, 21.435], [7.404, -0.289, 16.421], [5.4, 7.723, 15.513], [3.676, 9.604, 11.841], [9.392, 6.793, 17.676], [2.413, 8.319, 19.689], [1.284, 5.02, 17.326], [0.463, 2.648, 17.634], [3.076, 10.339, 16.114], [3.169, 8.36, 14.017], [4.018, 1.565, 14.554], [3.619, 5.451, 13.311], [3.973, 5.465, 17.226], [9.454, 6.629, 15.819], [9.016, 0.73, 16.232], [7.771, 9.04, 15.002], [3.493, 8.63, 15.822], [10.292, 9.039, 15.478], [8.395, 2.3, 14.377], [6.279, 5.122, 16.432], [8.919, 5.752, 14.135]]}, "run_times": ["melt and quench of 2 cells with the learned potential PET-MAD, 64 runs (164 atoms): 3,334 to 6,077 s each on 4 vCPUs (AMD EPYC).", "r²SCAN relaxation, 127 runs (164 atoms): 115 to 1,108 s each on 16 vCPUs (AMD EPYC, Intel Xeon).", "HSE06 single point, 4 runs (164 atoms): 477 to 693 s each on 16 vCPUs (AMD EPYC)."]}